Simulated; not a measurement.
{"formula": "Ca5SnTe6", "space_group": "C2/m", "property": "dielectric response", "method": {"name": "r²SCAN perturbation theory for the field, and r²SCAN+rVV10 finite displacements for the vibrations, at 0 K", "program": "our DFT code", "known_error": "In our tests against measurements, in r²SCAN, electronic permittivities of main-group and closed-shell compounds were typically 4% too high (65 crystals), and static ones under 20 were 4% off (85, mostly measured at room temperature)."}, "notes": ["The indices and the reflectance, at normal incidence, hold well below the gap and above the vibrations, and the polarisability is by Clausius and Mossotti's relation. A single permittivity is a mean over directions, and the single index and the reflectance follow from the mean electronic permittivity. The principal indices are listed lowest first, and the birefringence is their spread.", "Tensors have x along a and y in the plane of a and b, and a Born tensor is that of the atom at its site's listed position, with a row for each direction of the field. An element's sites are numbered in the structure's order.", "The listed frequencies are harmonic, at Γ and transverse, with each degenerate set given once. Stability away from Γ wasn't calculated.", "The values leave out spin–orbit coupling.", "The remaining notes are on the crystal's structure and ground state.", "The gap in r²SCAN+rVV10 is typically 20 to 30% too narrow, by our tests."], "values": {"static_permittivity": 16.8, "electronic_permittivity": 7.24, "ionic_permittivity": 9.53, "refractive_index": 2.69, "principal_refractive_indices": [2.687, 2.69, 2.696], "birefringence": 0.009, "reflectance_below_the_gap": 0.21, "electronic_polarisability_Å3_per_formula_unit": 62.2, "static_permittivity_tensor": [[16.9, 0, 0.3], [0, 16.5, 0], [0.3, 0, 16.9]], "electronic_permittivity_tensor": [[7.26, 0, 0.02], [0, 7.24, 0], [0.02, 0, 7.23]], "born_charges_e": [{"site": "Ca1", "mean": 2.5, "tensor": [[2.74, 0, -0.1], [0, 1.99, 0], [-0.11, 0, 2.76]]}, {"site": "Ca2", "mean": 2.5, "tensor": [[2.18, 0, 0.05], [0, 2.56, 0], [0.06, 0, 2.76]]}, {"site": "Ca3", "mean": 2.24, "tensor": [[2.42, 0, -0.01], [0, 2.43, 0], [0, 0, 1.87]]}, {"site": "Sn", "mean": 3.96, "tensor": [[4.03, 0, 0], [0, 4.0, 0], [0.02, 0, 3.85]]}, {"site": "Te1", "mean": -2.66, "tensor": [[-2.98, 0, 0.48], [0, -2.35, 0], [0.45, 0, -2.63]]}, {"site": "Te2", "mean": -2.66, "tensor": [[-2.51, 0.35, -0.24], [0.22, -2.82, 0.41], [-0.23, 0.41, -2.65]]}], "infrared_active_frequencies_cm-1": [65, 69, 70, 75, 85, 86, 90, 100, 103, 148, 149, 156, 161, 164, 166, 176, 177, 211], "permittivity_that_each_adds": [0.38, 0.39, 0.37, 0.99, 0.7, 1.08, 0.91, 0.02, 0.09, 0.09, 0.29, 0.63, 1.38, 1.08, 0.77, 0.13, 0.16, 0.04], "other_optical_frequencies_cm-1": [74, 79, 81, 86, 91, 93, 100, 105, 114, 151, 155, 166, 171, 184, 184], "highest_polar_longitudinal_frequency_cm-1": 221}, "structure": {"cell": {"a": 7.788, "b": 13.488, "c": 7.787, "beta": 109.47}, "sites": [["Ca", "2a", 0, 0, 0], ["Ca", "4g", 0, 0.3348, 0], ["Ca", "4h", 0, 0.1671, 0.5], ["Sn", "2d", 0, 0.5, 0.5], ["Te", "4i", 0.2492, 0, 0.7496], ["Te", "8j", 0.2495, 0.1669, 0.2494]], "relaxed_in": "r²SCAN+rVV10", "starting_structure": "a calculated one from the Alexandria database"}, "ground_state": {"method": "r²SCAN+rVV10", "program": "our DFT code", "energy_above_hull_meV_per_atom": 19, "magnetic_order": "none"}, "repeats": [{"of": "the dielectric response", "report": ["VASP calculated the response to a field from finite fields, and the vibrations at Γ from displacements in r²SCAN+rVV10, for the crystal as our DFT code relaxed it.", "Electronic permittivity ε∞, with the ions held: 7.25 along b, and from 7.25 to 7.27 in the plane of a and c, with a mean of 7.26. Well below the gap and above the vibrations, the mean gives a refractive index of 2.694, and the birefringence is 0.005.", "Born charges in e, as means over directions: Ca1 +2.48 (principal values +1.98, +2.62 and +2.83), Ca2 +2.48 (principal values +2.16, +2.54 and +2.74), Ca3 +2.22 (principal values +1.86, +2.40 and +2.40), Sn +3.94, Te1 −2.63 (principal values −3.27, −2.33 and −2.29), Te2 −2.64 (principal values −3.29, −2.32 and −2.30).", "Static permittivity, with the ions free and the cell held: 16.2 along b, and from 16.3 to 16.8 in the plane of a and c, with a mean of 16.5. Of the 9.20 that the ions add to the mean, 1.35 comes from the vibration at 161 cm⁻¹ (kinetic energy 80% Ca and 20% Te), 1.06 from that at 164 cm⁻¹ (78% Ca and 22% Te) and 1.05 from that at 87 cm⁻¹ (63% Te and 34% Sn). The lowest vibration that adds 0.1 or more is at 65 cm⁻¹ (45% Sn, 45% Te and 10% Ca), and adds 0.34. The polar vibrations' mean frequency, weighted by what each adds and taken over inverse squares, is 101 cm⁻¹.", "Optical vibrations at Γ, without the longitudinal shift, run from 65 to 211 cm⁻¹, and number 33. The lowest one's kinetic energy is 45% Sn, 45% Te and 10% Ca, and the highest one's 94% Ca. With the field that a long polar wave brings, the highest frequency in any direction is 221 cm⁻¹, and that vibration's kinetic energy is 89% Ca and 11% Te.", "VASP's response to a field is on a fixed k-mesh, and unlike our DFT code's has no test of its own error. We set its finite fields up to 2.5 times as strong as those from which VASP warns of tunnelling."]}], "notes_on_the_results": {"notes": ["Of the 9.53 that the ions add to the mean permittivity, 1.38 comes from the vibration at 161 cm⁻¹ (kinetic energy 80% Ca and 20% Te), 1.08 from that at 164 cm⁻¹ (78% Ca and 22% Te) and 1.08 from that at 86 cm⁻¹ (65% Te and 32% Sn). The lowest vibration that adds 0.1 or more is at 65 cm⁻¹ (47% Sn, 43% Te and 10% Ca), and adds 0.38. The polar vibrations' mean frequency, weighted by what each adds and taken over inverse squares, is 99 cm⁻¹.", "The lowest optical vibration's kinetic energy is 47% Sn, 43% Te and 10% Ca, and the highest one's 94% Ca.", "The structure's symmetry forbids piezoelectricity."]}, "run_times": {"this_property": ["Our DFT code, r²SCAN+rVV10 finite-difference Γ-point phonons with their ground state (12 atoms, 36 k-points): 1.9 min on 16 vCPUs (AMD EPYC).", "Our DFT code, r²SCAN DFPT permittivity and Born charges with their ground state (12 atoms, 36 k-points, further k-points of its own for the field's response): 25 s on 16 vCPUs (AMD EPYC).", "Together these used 38 vCPU-minutes."]}}